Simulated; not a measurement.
{"formula": "In2GeS4", "space_group": "Pnma", "property": "point defect", "of": {"defect": "S on Ge's site"}, "method": {"name": "DD-RSH-CAM supercell at one k-point, with the atoms held where r²SCAN left them after a search in PBEsol, and corrected for its size", "program": "VASP 6.6.1, with our DFT code for the band gap and the permittivities, and pydefect 0.10.1 for the correction"}, "notes": ["Charges from +2 to 0 were calculated, in a supercell of 84 atoms whose images lie 11.7 Å apart. There, at one mean-value k-point, away from Γ, VASP relaxed eleven defect structures with PBEsol, and then, with r²SCAN, the best at each charge that the defect held. A relaxation stops, often at its first step in the second functional, once it is predicted to gain under 4 meV more in the first or 8 meV in the second, and that gain is counted. One that runs out of steps may have up to 50 meV left. The size correction (after Kumagai and Oba) uses a static permittivity of 13 to 21 by axis.", "Only the nearest neighbours are listed, so longer bonds may be left out."], "caution": "Some of these results are doubtful; see the notes after them.", "structure": {"cell": {"a": 12.707, "b": 3.891, "c": 12.839}, "sites": [["In", "4c", 0.0711, 0.25, 0.0955], ["In", "4c", 0.1247, 0.25, 0.6371], ["Ge", "4c", 0.3189, 0.25, 0.8662], ["S", "4c", 0.0889, 0.25, 0.4478], ["S", "4c", 0.265, 0.25, 0.1877], ["S", "4c", 0.3803, 0.25, 0.4741], ["S", "4c", 0.4673, 0.25, 0.7421]], "relaxed_in": "r²SCAN", "starting_structure": "a guess, made by putting other elements into another crystal's structure, and relaxing or resizing it with learned potentials"}, "values": {"host_band_gap_eV": 1.43, "stable_charges": [2, 0], "further_charges_may_be_stable": true, "transition_levels": [{"charges": "+2/0", "above_valence_band_eV": 0.42, "below_conduction_band_eV": 1.01}]}, "ground_state": {"method": "r²SCAN", "program": "our DFT code", "energy_above_hull_meV_per_atom": 43, "magnetic_order": "none"}, "notes_on_the_results": {"notes": ["VASP then ran DD-RSH-CAM on three of the defect's structures and on the perfect cell, with the atoms held. Those are the states that were stable in r²SCAN or might become so, and the hybrid hasn't tested any other charge. The valence-band top is the perfect cell's highest level, moved by r²SCAN's step from its k-point to the true top, and the gap of 1.4 eV is DD-RSH-CAM's by our DFT code. DD-RSH-CAM's share of exact exchange falls from 100% at short range to 12% at long range, which is the inverse of the crystal's electronic permittivity, and is half way between at 0.4 Å.", "As the Fermi level rises through the gap, the defect's charge goes from +2 to 0. (+2/0) lies 0.42 eV above the valence-band top and 1.01 eV below the conduction-band bottom. It takes more than one electron at once (negative U), and there the charge +1 lies 0.31 eV higher. No negative state was found to be stable in the gap.", "Counting from the valence-band top, the study from r²SCAN's energies, in HSE06's gap of 1.3 eV, has (+2/0) at 0.17 eV. That puts (+2/0) 1.12 eV below HSE06's conduction-band bottom.", "At a charge of +2, it has 2 S at 2.07 Å, where Ge had 3 S at 2.47 to 2.50 Å (of which 1 S is now 3.32 Å away), and lies 0.6 Å off the site, and one S atom has moved 0.8 Å away from the defect's site, and two S have formed a bond of 2.09 Å. At a charge of 0, it has 2 S at 2.09 Å, where Ge had 3 S at 2.47 to 2.50 Å (of which 1 S is now 3.41 Å away), and lies 0.9 Å off the site.", "No run was made at a negative charge, since the search stops where PBEsol shows no level of the defect's own for more electrons, so such a state isn't ruled out.", "The remaining notes are on the crystal's structure and ground state.", "At its size, the gap in r²SCAN is typically 20 to 40% too narrow, by our tests, and can be under half the real one."], "on_the_method": {"known_error": "This sort of defect wasn't checked systematically, but donors' levels deeper than 0.1 eV were 0.4 eV from measured ones on average, and anion vacancies' 0.2 eV."}}, "run_times": {"this_property": ["Our DFT code, r²SCAN DFPT permittivity and Born charges with their ground state (28 atoms, 40 k-points, 176-point k-mesh for the density and further k-points of its own for the field's response): 5.2 min on 16 vCPUs (AMD EPYC).", "Our DFT code, RPA@r²SCAN dielectric matrix at one q-point with its ground state (28 atoms, 2 k-points, 2,648 empty bands, 100 eV screening cutoff): 2.6 min on 16 vCPUs (AMD EPYC).", "Our DFT code, DD-RSH-CAM single point (28 atoms, 24 k-points): 3.6 min on 32 vCPUs (AMD EPYC).", "Our DFT code, r²SCAN single point (28 atoms, 20 k-points): 21 s on 4 vCPUs (AMD EPYC).", "Our DFT code, HSE06 single point (28 atoms, 24 k-points): 3.4 min on 32 vCPUs (AMD EPYC).", "Our DFT code, r²SCAN single point with band energies (28 atoms, 32 k-points, bands at 4 k-points): 24 s on 4 vCPUs (AMD EPYC).", "Our DFT code, r²SCAN DFPT Γ-point phonons, permittivity and Born charges with their ground state (28 atoms, 40 k-points, 176-point k-mesh for the density and further k-points of its own for the field's response): 5.3 min on 16 vCPUs (AMD EPYC).", "pydefect, finite-size charge corrections, 12 runs: 2 to 5 s each on 4 vCPUs (Intel Xeon), summing to 39 s.", "Its runs, timed or not, include those on the perfect crystal, and the semilocal search for the defect's structures."]}}